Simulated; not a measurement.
{"formula": "ErNiP", "space_group": "P6_3/mmc", "property": "optical response and colour of a metal", "method": {"name": "r²SCAN", "program": "our DFT code", "known_error": "In our tests on 21 metals, its reflectance near 633 nm missed the measured one by 4 percentage points in the median, but by 19 to 28 in copper, TiN and AuAl₂, and in an earlier test by 38 in VN."}, "notes": ["The spectrum is that of independent particles, without local fields or spin–orbit coupling. The free electrons' damping isn't calculated, but taken as 0.1 eV. The transitions between bands are smeared by 0.1 eV, and their lifetimes, which would smooth peaks and dips, are left out.", "A reflectance is a flat surface's at normal incidence, and the colour is that of its mirror reflection in daylight. They and ε are means over polarisations. The film is free-standing and has that mean ε, and the sunlight is AM1.5G. The sphere is far smaller than the wavelength, and a value for a range is a mean over photon energy. The dip is the lowest clear local minimum from 390 to 750 nm, and its place is only rough.", "The 4f electrons of Er are held in the core, so every transition from or to them is missing.", "The lowest plasmon is taken as the first energy at which ε₁ rises through zero with an ε₂ under 2, or under 5 if that zero is sharp. The strongest peak of energy loss can lie far higher. Over 8 eV ε₁ often grazes zero, so the plasmon can be many eV wide, and another zero could have counted. Its energy hasn't been tested against measurement.", "The remaining notes are on the crystal's structure and ground state.", "Er is calculated as trivalent, with its 4f electrons held in the core, so their moment and levels are left out. Its PAW file is pslibrary's, regenerated with an added f projector that was set by agreement with VASP."], "structure": {"cell": {"a": 3.854, "c": 15.211}, "sites": [["Er", "2a", 0, 0, 0], ["Er", "2b", 0, 0, 0.25], ["Ni", "4f", "1/3", "2/3", 0.1295], ["P", "4f", "1/3", "2/3", 0.6224]], "relaxed_in": "r²SCAN", "starting_structure": "a calculated one from the Materials Project"}, "values": {"unscreened_plasma_energy_of_free_electrons_eV": 3.7, "least_unscreened_plasma_energy_over_polarisations_eV": 3.3, "polarisation_of_plasmon_and_onset": "across c", "lowest_plasmon_eV": 17.79, "interband_onset_eV": null, "reflectance_percent": {"450 nm": 31, "550 nm": 43, "633 nm": 54, "650 nm": 53}, "permittivity_at_633_nm": {"ε1": -1.6, "ε2": 16}, "dip_in_reflectance": {"wavelength_nm": 400, "reflectance_percent": 27}, "interband_ε2": {"0.5 eV": 23, "0.75 eV": 16, "1 eV": 17, "1.25 eV": 16, "1.5 eV": 13, "2 eV": 14, "3 eV": 6.1, "5 eV": 8.8}, "plasmonic_quality_−ε1/ε2_at_633_nm": 0.11, "colour_CIELAB": {"L*": 72, "a*": 7, "b*": 16, "C*": 18}, "sunlight_absorbed_by_an_opaque_piece_percent": 54, "daylight_through_a_10_nm_film_percent": 41, "width_of_hyperbolic_range_eV": 0.0, "absorption_of_a_small_sphere_in_water_um2_per_um3": {"400 to 700 nm": 21, "700 to 1350 nm": 7.4}, "mean_interband_ε2_from_800_to_2500_nm": 16}, "ground_state": {"method": "r²SCAN", "program": "our DFT code", "energy_above_hull_meV_per_atom": 0, "magnetic_order_without_4f_moments": "none"}, "notes_on_the_results": {"notes": ["The free electrons' plasma energy is 3.70 eV (3.9 across c and 3.3 along c). The plasmon is given for light polarised across c, where the crystal conducts best. That polarisation's ε₁ first rises through zero at 1.05 eV, but with an ε₂ of 19 that is too damped to count as a plasmon. The lowest zero that is sharp, or has little loss, is the plasmon at 17.79 eV.", "Up to 8 eV, the mean ε₂ of the transitions between bands has local peaks of 18 at 1.8 eV, 9.8 at 4.6 eV and 8.5 at 7.3 eV. For light polarised across c, the ε₂ of the transitions between bands is already over 1 at 0.3 eV, the lowest energy that is looked at, so no onset is given. A clear window, in which it stays under 1 just above the plasmon, is looked for only where the plasmon lies under 5 eV.", "At 633 nm, by axis, ε is −5.9 + 16i across c and 6.8 + 15i along c. Depending on the polarisation, it reflects 58% across c and 44% along c, a contrast of 14 points.", "Between 0.5 and 5 eV, a small sphere of it in water absorbs with its most prominent peak at 2.28 eV, where its cross-section for each volume is 27 μm² per μm³ and ε is −0.98 + 6.8i for the polarisation that absorbs most. By 5 eV that cross-section has risen further, to 42. The sphere's plasmon needs ε₁ near −3.5 and a small ε₂.", "From 1.81 eV to 2.35 eV, ε₁ is negative for one polarisation and positive for another, and that is the widest of several such stretches. But to count as hyperbolic it has to be larger in size than ε₂ in both, and no such range is 0.05 eV wide. Within that stretch it comes nearest at 1.98 eV, where ε is −6.0 + 15i across c and 6.4 + 16i along c."]}, "run_times": {"this_property": ["Our DFT code, r²SCAN single point with independent-particle optics (12 atoms, 363 k-points, 99 empty bands): 18 min on 4 vCPUs (AMD EPYC)."]}}